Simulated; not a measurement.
{"formula": "Rb3Cr2SnBr9", "space_group": "P-3m1", "property": "Mössbauer parameters", "of": {"nucleus": "119Sn"}, "method": {"name": "r²SCAN+rVV10", "program": "dft", "known_error": "In our tests its isomer shifts missed 27 measured ones by 0.12 mm/s on average, and its splittings were typically a quarter off, and too large for tin(II)."}, "notes": ["The parameters are for atoms at rest. Velocities are for the γ ray of 23.87 keV. They are calculated without the U, on the structure and in the magnetic order that r²SCAN+U+rVV10 gave. The splitting has the sign of eQVzz, for the excited level's tabulated quadrupole moment Q of −132 mb (Stone, IAEA, INDC(NDS)-0833, 2021).", "The hyperfine field rests on the calculated magnetic order, leaves out its orbital and dipolar parts, and isn't given as a value. At Sb in Pd₂MnSb it was 15% too large (Phys. Rev. C 13, OSTI 7362589).", "The isomer shift is against CaSnO₃ or SnO₂, from the density at the nucleus by a straight line that is fitted to the measured shifts of 27 sites. How well it ranks similar crystals hasn't been tested.", "Spin–orbit coupling is left out, which can move the gradients at and beside Sn. In our tests it moved some heavy elements' by next to nothing, and Bi's in Bi₂Se₃ by over half.", "The gradients are those of the magnetic state, whose order, uneven filling of the orbitals or slight distortion can give a site a gradient or an asymmetry that the structure's symmetry forbids.", "The remaining notes are on the crystal's structure and ground state.", "r²SCAN+U+rVV10 can choose the wrong magnetic order, or give one to a crystal that really has none."], "caution": "The crystal's structure or ground state is in some doubt; see the notes after the results.", "values": {"sites": {"Sn": {"isomer_shift_mm_per_s": 3.98, "quadrupole_splitting_mm_per_s": 0.11, "Vzz_1e21_V_per_m2": -1.27, "asymmetry": 0, "Vzz_axis": "along c", "contact_hyperfine_field_T": null}}}, "structure": {"cell": {"a": 7.624, "c": 9.408}, "sites": [["Rb", "1a", 0, 0, 0], ["Rb", "2d", "1/3", "2/3", 0.3258], ["Cr", "2d", "1/3", "2/3", 0.846], ["Sn", "1b", 0, 0, 0.5], ["Br", "3e", 0.5, 0, 0], ["Br", "6i", 0.1738, 0.8262, 0.6801]], "relaxed_in": "r²SCAN+U+rVV10 (U = 1 eV on Cr)", "starting_structure": "a calculated one from the Alexandria database"}, "ground_state": {"method": "r²SCAN+U+rVV10", "program": "dft", "energy_above_hull_meV_per_atom": 42, "magnetic_order": "ferromagnetic"}, "notes_on_the_results": {"notes": ["At Sn, a coarser mesh of k-points changes the quadrupole splitting by 0.01 mm/s.", "At Sn the calculation gives a contact hyperfine field of −91.6 T, counted as positive along the crystal's net spin moment.", "By Löwdin's projections, Sn's valence shell holds 1.88 s and 1.56 p electrons, of which the p orbital along the axis of Vzz holds 0.53 electrons, and the two across it 0.52 each on average. These counts move charge from anions to cations, so they compare only between sites with like neighbours, and to about 0.03 electron. In our tests an imbalance of under 0.2 electron followed the gradient poorly. In a few test crystals an s electron was worth about +3.6 mm/s of shift, and a p electron −0.4.", "The remaining notes are on the crystal's structure and ground state.", "The Cr ions lie on a symmetry axis and, by a rough count from the net moment, may have their d level partly filled, and no run started from a Jahn–Teller distortion that alternates from ion to ion. So r²SCAN+U+rVV10 could have missed a gap that needs such a distortion, or an order of the orbitals or charges.", "The electrons with a U may settle in several states, and this is the lowest that a search found in this cell.", "The ground state's Fermi level lies about 0.7 eV above a gap of about 0.6 eV, with 2 electrons between them for every 15 atoms, and about 1.4 eV below a gap of about 0.4 eV, with 2 holes between them for every 15 atoms.", "The crystal comes out as a metal with its U, which suits insulators: a U favours moments, and an order of charges or orbitals that would open a gap can be missed."]}, "run_times": {"this_property": ["r²SCAN+rVV10 single point (15 atoms, 18 k-points, spin-polarised): 64 s on 4 vCPUs (Intel Xeon).", "r²SCAN+rVV10 single point, 2 runs (15 atoms, 243 k-points, spin-polarised): 27 to 59 s each on 16 vCPUs.", "r²SCAN+rVV10 single point with electric field gradients, 2 runs (15 atoms, spin-polarised): 23 s (525 k-points) and 29 s (243 k-points) on 16 vCPUs.", "Together these used 41 vCPU-minutes."]}}